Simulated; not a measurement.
{"material": "Pt₇Cu on ZnO(0001)", "family": "contacts to zinc oxide and gallium oxide", "design": {"semiconductor": "ZnO", "face": "(0001)", "contact": "Pt7Cu"}, "name": "Pt₇Cu on ZnO(0001)", "semiconductor": "ZnO", "semiconductor_face": "(0001)", "contact": "Pt7Cu", "contact_structure": "relaxed from COD 9017665", "contact_space_group": "Fm-3m", "spin": "none, so any magnetic order is left out", "terminating_element": null, "segregated_element": null, "method": "Periodic cells of alternating semiconductor and contact, each with two interfaces and its own orientation of the contact, which takes the strain. The learned potential PET-MAD chose each cell's endings and arrangement. Our DFT code then relaxed all but the semiconductor's middle in r²SCAN (PAW, 480 eV). A barrier joins r²SCAN's Fermi level to the bulk's HSE06 band edges through the electrostatic potential in that middle, with spin–orbit coupling in the valence edge. It is the named face's, and the interface energy is the mean of that face's and the opposite one's. The interface energy is against the bulk semiconductor and the strained contact, whose strain energy is the learned potential's, at the chemical potentials given, which are in the middle of any range that is left free, and against the pure element for any added atoms. That with no reservoir has each cell at the potentials that favour it least, of those that the two crystals allow. A relaxation has settled once its forces are under 0.12 eV/Å and the next step promises under 0.03 eV, or once they are under 0.35 eV/Å and two steps have gained under 0.03 eV.", "check_against_measurements": {"summary": "This method failed its comparison with measurements on such contacts. Against published electron barriers of 28 contacts on ZnO and β-Ga₂O₃, it was 0.57 eV off (root mean square), and 0.28 eV too low on average. The difference between two contacts was 0.75 eV off, which is worse than the 0.25 eV of predicting none, as it makes barriers vary with the metal far more than measured ones do. Compounds and interface energies are unchecked. That comparison came before the search was made to favour stoichiometric faces, and a rerun of most of its cases was still worse than predicting none. The calculated gaps of ZnO and β-Ga₂O₃ are only 2.50 and 4.19 eV, against a measured 3.35 (as quoted in Allen's thesis, University of Canterbury, 2008) and 4.88 (as quoted by Mock et al., Physical Review B 96, 245205, 2017), so hole barriers are probably too low. So these values are this method's, and aren't known to be a real contact's.", "properties": {}}, "notes": ["with one cell, the barrier is that of the arrangement found, and another search could give a different one", "on this polar face the barrier is rough, as the potential's slope in the semiconductor's middle is followed in a straight line to the face", "every interface is clean and at 0 K; the search lets the outer 3 to 4 Å of each crystal mix, which for a reactive metal can take up most or all of the contact, as that may be only 11 Å thick", "the search is short and can miss the lowest arrangement, and the barriers have no image lowering or band bending", "the k-mesh is shifted to leave out the zone's centre, so states at a band's very edge aren't sampled; a negative barrier means that the Fermi level lies in the band, and its size is rough", "VASP supplied the band edges' small steps from the k-mesh to the true extrema, and the spin–orbit shift", "in choosing the cells, any more or less O than a stoichiometric face has was priced at whichever end of the semiconductor's range of chemical potentials favours it least", "the search could add or remove outer atoms, so the element that meets the contact needn't be the one that usually ends this face"], "electron_barrier_eV": 0.96, "hole_barrier_eV": 1.54, "hse06_band_gap_eV": 2.5, "interface_energy_J_per_m2": 1.51, "interface_energy_with_no_reservoir_J_per_m2": 1.57, "values_are": "means over the cells", "cells_without_a_result": 0, "barrier_standard_error_eV": 0.27, "barrier_standard_error_is": "from the 0.27 eV by which such a contact's cells usually scatter", "chemical_potentials_against_the_elements_eV": {"Zn": -1.64, "O": -1.64, "Pt": -0.05, "Cu": -0.36}, "cells": [{"contact_face": "(111)", "contact_strains_percent": [1.6, 1.6], "area_angstrom2": 27.3, "formula": "Cu3O27Pt25Zn27", "electron_barrier_eV": 0.96, "hole_barrier_eV": 1.54, "interface_energy_J_per_m2": 1.51, "rough_electron_barrier_at_the_opposite_face_eV": 0.45, "k_mesh": [6, 6, 1], "largest_force_eV_per_angstrom": 0.088, "relaxation_settled": true, "thickest_mixed_layer_angstrom": 0.0, "contact_atoms": 28, "contact_atoms_over_3.6_angstrom_from_the_semiconductors": 20, "structure_from_the_learned_potential": {"lattice_angstrom": [[0.0, 5.61, 0.0], [-4.858, -2.805, 0.0], [-1.793, 0.19, 39.319]], "species": ["Pt", "Pt", "Pt", "Cu", "Pt", "Pt", "Pt", "Pt", "O", "O", "Zn", "Zn", "Zn", "O", "O", "O", "O", "Zn", "Zn", "Zn", "O", "O", "O", "Zn", "Zn", "Zn", "O", "O", "O", "Zn", "Zn", "Zn", "O", "O", "O", "Zn", "Zn", "Zn", "O", "O", "O", "Zn", "Zn", "Zn", "O", "O", "O", "Zn", "Zn", "Zn", "O", "O", "O", "Zn", "Zn", "Zn", "O", "O", "O", "Zn", "Zn", "Zn", "Pt", "Pt", "Pt", "Pt", "Cu", "Pt", "Pt", "Pt", "Pt", "Pt", "Pt", "Pt", "Cu", "Pt", "Pt", "Pt", "Pt", "Pt", "Pt", "Pt"], "cartesian_positions_angstrom": [[-3.176, -1.206, -15.071], [-3.036, 1.644, -15.033], [-0.621, 3.12, -15.031], [-0.667, 0.336, -15.112], [-1.557, 4.768, -13.021], [-1.65, 2.054, -12.75], [-4.108, 3.307, -12.801], [-3.946, 0.443, -12.76], [-4.779, 2.85, -10.729], [-3.325, 0.059, -10.692], [-1.621, 4.673, -10.308], [0.013, 1.851, -10.018], [-3.25, 1.88, -10.019], [-1.607, 2.697, -10.675], [-1.619, -0.933, -8.273], [-3.239, 1.873, -8.071], [-4.856, -0.938, -8.069], [-1.618, 2.846, -7.513], [-3.203, -0.019, -7.509], [-0.037, 5.588, -7.502], [-3.23, -0.002, -5.534], [-0.009, -0.003, -5.53], [-1.619, 2.814, -5.537], [-0.0, 1.872, -4.912], [-1.621, 4.673, -4.889], [-3.237, 1.871, -4.911], [0.0, 1.87, -2.929], [-1.619, 4.675, -2.929], [-3.239, 1.87, -2.929], [-3.239, 0.0, -2.296], [0.0, 0.0, -2.296], [-1.619, 2.805, -2.296], [-3.239, 0.0, -0.316], [0.0, 0.0, -0.316], [-1.619, 2.805, -0.316], [0.0, 1.87, 0.316], [-1.619, 4.675, 0.316], [-3.239, 1.87, 0.316], [0.0, 1.87, 2.296], [-1.619, 4.675, 2.296], [-3.239, 1.87, 2.296], [-3.239, 0.0, 2.929], [0.0, 0.0, 2.929], [-1.619, 2.805, 2.929], [-3.239, 0.003, 4.906], [0.002, -0.002, 4.906], [-1.623, 2.803, 4.906], [-0.001, 1.869, 5.527], [-1.62, 4.674, 5.527], [-3.24, 1.869, 5.549], [-0.0, 1.868, 7.504], [-1.619, -0.937, 7.504], [-3.24, 1.869, 7.532], [-3.24, -0.016, 8.137], [-1.609, 2.81, 8.138], [-0.013, 0.005, 8.142], [-3.239, -0.023, 10.117], [-1.601, 2.809, 10.119], [-0.018, 0.008, 10.122], [-3.238, 1.863, 10.676], [-1.626, -0.939, 10.865], [-4.858, -0.938, 10.864], [-0.824, 3.292, 13.127], [-0.837, 0.49, 13.132], [-3.274, -0.949, 13.132], [-3.287, 1.912, 13.217], [-4.086, -2.32, 15.382], [-1.651, -0.94, 15.401], [-1.64, 1.86, 15.418], [-4.08, 0.46, 15.419], [-0.038, 1.863, 17.624], [-2.464, 3.267, 17.612], [-0.036, 4.669, 17.613], [-2.467, 0.458, 17.622], [-0.834, 3.255, 19.839], [-0.843, 0.437, 19.824], [-3.278, -0.95, 19.828], [-3.26, 1.861, 19.824], [-1.622, -0.968, 22.05], [-4.062, 0.42, 22.052], [-1.639, 1.842, 22.037], [-4.056, -2.379, 22.046]]}, "structure_relaxed_in_r2scan": {"lattice_angstrom": [[0.0, 5.61, 0.0], [-4.858, -2.805, 0.0], [-1.792, 0.153, 39.31]], "species": ["Pt", "Pt", "Pt", "Cu", "Pt", "Pt", "Pt", "Pt", "O", "O", "Zn", "Zn", "Zn", "O", "O", "O", "O", "Zn", "Zn", "Zn", "O", "O", "O", "Zn", "Zn", "Zn", "O", "O", "O", "Zn", "Zn", "Zn", "O", "O", "O", "Zn", "Zn", "Zn", "O", "O", "O", "Zn", "Zn", "Zn", "O", "O", "O", "Zn", "Zn", "Zn", "O", "O", "O", "Zn", "Zn", "Zn", "O", "O", "O", "Zn", "Zn", "Zn", "Pt", "Pt", "Pt", "Pt", "Cu", "Pt", "Pt", "Pt", "Pt", "Pt", "Pt", "Pt", "Cu", "Pt", "Pt", "Pt", "Pt", "Pt", "Pt", "Pt"], "cartesian_positions_angstrom": [[-3.168, -1.152, -15.062], [-3.087, 1.679, -15.038], [-0.65, 3.112, -15.054], [-0.675, 0.361, -15.11], [-1.523, 4.74, -13.024], [-1.628, 2.055, -12.774], [-4.098, 3.289, -12.809], [-3.879, 0.431, -12.754], [-4.775, 2.847, -10.72], [-3.331, 0.047, -10.69], [-1.616, 4.663, -10.322], [0.005, 1.847, -10.007], [-3.247, 1.873, -10.018], [-1.608, 2.688, -10.671], [-1.619, -0.936, -8.275], [-3.24, 1.868, -8.063], [-4.854, -0.941, -8.055], [-1.618, 2.845, -7.512], [-3.199, -0.022, -7.507], [-0.038, 5.583, -7.502], [-3.229, -0.005, -5.532], [-0.008, -0.006, -5.529], [-1.618, 2.814, -5.535], [0.001, 1.87, -4.913], [-1.619, 4.673, -4.888], [-3.237, 1.87, -4.912], [0.0, 1.87, -2.929], [-1.619, 4.675, -2.929], [-3.239, 1.87, -2.929], [-3.239, 0.0, -2.296], [0.0, 0.0, -2.296], [-1.619, 2.805, -2.296], [-3.239, 0.0, -0.316], [0.0, 0.0, -0.316], [-1.619, 2.805, -0.316], [0.0, 1.87, 0.316], [-1.619, 4.675, 0.316], [-3.239, 1.87, 0.316], [0.0, 1.87, 2.296], [-1.619, 4.675, 2.296], [-3.239, 1.87, 2.296], [-3.239, 0.0, 2.929], [0.0, 0.0, 2.929], [-1.619, 2.805, 2.929], [-3.24, 0.005, 4.902], [0.003, -0.002, 4.902], [-1.624, 2.802, 4.903], [-0.0, 1.87, 5.526], [-1.62, 4.675, 5.526], [-3.24, 1.87, 5.554], [-0.0, 1.87, 7.495], [-1.621, -0.933, 7.495], [-3.243, 1.87, 7.531], [-3.24, -0.017, 8.146], [-1.606, 2.814, 8.138], [-0.018, 0.01, 8.147], [-3.239, -0.02, 10.116], [-1.605, 2.816, 10.104], [-0.028, 0.019, 10.117], [-3.244, 1.874, 10.654], [-1.626, -0.938, 10.894], [-4.864, -0.925, 10.895], [-0.818, 3.305, 13.116], [-0.822, 0.496, 13.148], [-3.269, -0.944, 13.152], [-3.281, 1.922, 13.211], [-4.083, -2.318, 15.409], [-1.646, -0.931, 15.403], [-1.633, 1.876, 15.41], [-4.075, 0.468, 15.422], [-0.031, 1.862, 17.629], [-2.456, 3.265, 17.618], [-0.028, 4.67, 17.62], [-2.462, 0.457, 17.63], [-0.833, 3.254, 19.827], [-0.837, 0.446, 19.83], [-3.26, -0.968, 19.832], [-3.265, 1.842, 19.831], [-1.635, -0.98, 22.05], [-4.079, 0.406, 22.047], [-1.648, 1.828, 22.036], [-4.072, -2.392, 22.046]]}}], "notes_on_the_results": {"notes": ["the search could add or remove atoms at the chemical potentials given, as if from a reservoir, and the interface energy includes what that gained; had the two crystals been their only source, with pure elements left over, the same cells would give 1.57 J/m², or less if those elements reacted in turn"]}, "run_times": ["structure search with the learned potential PET-MAD (82 atoms): 312 s on 16 vCPUs (Intel Xeon).", "r²SCAN relaxation in our DFT code (82 atoms): 112 s on 16 vCPUs (AMD EPYC).", "r²SCAN single point in our DFT code (82 atoms): 211 s on 16 vCPUs (AMD EPYC)."]}